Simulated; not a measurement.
{"formula": "Ag", "space_group": "P6_3/mmc", "property": "Seebeck coefficient against doping and temperature", "of": {"carriers": "electrons"}, "method": {"name": "Boltzmann equation at a constant relaxation time, on r²SCAN's bands with spin–orbit coupling", "program": "The DFT code and BoltzTraP2 26.3.1", "known_error": "In our tests on six undoped semimetals at 300 K, it had the wrong sign in four, and missed the measured coefficients by 9 to 177 μV/K. In later tests with the DFT code on ScAs and WSi₂, whose bands overlap by over 1 eV, it had the right signs, and missed their small coefficients by up to 7 μV/K. Our only test on a doped crystal whose bands overlap by over 0.1 eV in r²SCAN was Cu₃SbSe₄, which is really a semiconductor, and there it missed measured coefficients by up to 340 μV/K."}, "notes": ["Each mass is that of one parabolic band with as many electrons and the same conductivity or Seebeck coefficient. Those are of the electrons alone, and count the undoped crystal's own among them. The Seebeck mass is null where no such band was found.", "The values without an axis are for grains of all orientations side by side.", "While one sign of carrier conducts, the coefficient depends on how the relaxation time changes with energy, and not on its length. The second set of values has scattering in proportion to the density of states, which in doped crystals missed measurements by more, nearly always falling short, and sometimes had the wrong sign. Among undoped semimetals it had the measured sign in CoSi, NbP, NbAs, TaAs and ScAs, but on r²SCAN's bands not in Fe₂VAl.", "Doping only moves the Fermi level in the static crystal's bands, which is crude at 10²¹ per cm³. Phonon drag and polarons are left out, and whether the crystal can be so doped or so heated isn't calculated."], "caution": "Some of these results are doubtful; see the notes after them.", "structure": {"cell": {"a": 2.898, "c": 4.764}, "sites": [["Ag", "2c", "1/3", "2/3", 0.25]], "relaxed_in": "r²SCAN", "starting_structure": "a measured one from the Crystallography Open Database"}, "values": {"seebeck_coefficient_microvolt_per_K": null}, "ground_state": {"method": "r²SCAN", "program": "dft", "energy_above_hull_meV_per_atom": 4, "magnetic_order": "none"}, "notes_on_the_results": {"notes": ["The interpolation misses further points by about 16 meV and puts a band edge 597 meV beyond every calculated level, which is more than our check allows. So the figures are only a guide, and aren't counted as this crystal's values.", "The undoped crystal's own electrons and holes change the coefficient by 10 μV/K or more up to 10²¹ per cm³ at 300 K, up to 10²¹ at 600 K and up to 10²¹ at 900 K, and the second set's often at heavier doping and lower temperature too. Those values hang on the overlap, and on giving electrons and holes the same relaxation time. r²SCAN can close a real gap.", "The bands have an overlap of 7.91 eV, against an overlap of 8.00 eV without spin–orbit coupling. A narrow gap or an overlap can change much with the method, and these results with it.", "Within 0.3 eV of their bottom, the conduction bands have minima at A (one valley) and at a point near k = (0, 0, 0.42) (2 valleys, 0.09 eV higher). Here k is in the reciprocal axes of the conventional cell. Valleys with a barrier of under 15 meV between them count as one.", "BoltzTraP2 interpolated the bands from 607 k-points that symmetry leaves distinct, and misses further points in and around the overlap by about 16 meV.", "If the real crystal has a gap, even HSE06 may leave it too narrow or closed, since the structure was relaxed without one, which can move the bonds that set it.", "The undoped values hang on the overlap, and the coefficient above all on the assumption that electrons and holes have the same relaxation time. At 600 and 900 K the two sets disagree even in its sign, so the bands alone don't settle it.", "The highest power factor is sought among the dopings of 10¹⁷ to 10²¹ per cm³ that give the coefficient the carriers' own sign, and leave the Fermi level within 0.5 eV of the overlap. At 600 and 900 K it is still rising at one of those limits. At 300, 600 and 900 K its coefficient is under 100 μV/K in size, so the carriers' own conduction of heat would leave a poor thermoelectric.", "The remaining notes are on the crystal's structure and ground state.", "r²SCAN puts another form of this element lower, and its energy above the hull is measured from that."]}, "run_times": {"this_property": ["r²SCAN+SOC single point with band energies, 3 runs (2 atoms, 1,764 k-points): from 12 s (bands at 105 k-points) to 22 s (bands at 253 k-points) on 4 vCPUs, summing to 52 s.", "BoltzTraP2, band interpolation and Boltzmann transport (2 atoms, 10 bands, 607 irreducible k-points): 24 s on 4 vCPUs (AMD EPYC).", "BoltzTraP2, band interpolation and search for valleys (2 atoms, 10 bands, 607 irreducible k-points): 13 s on 4 vCPUs (AMD EPYC).", "Together these used 5.9 vCPU-minutes."]}}